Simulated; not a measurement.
{"formula": "Ba3Ce2UP6", "space_group": "C2/m", "property": "electric field gradients and quadrupole couplings", "method": {"name": "r²SCAN+rVV10", "program": "dft", "known_error": "In our tests on 74 crystals, none a known magnet or with a U, 83 quadrupole couplings lay typically 10% from the measured ones, but small ones can be far off, and in four salts with nearly degenerate d orbitals Fe's Mössbauer splittings were mostly 1.6 to 3 times too large."}, "notes": ["The gradients are for atoms at rest. Vzz is the tensor's principal value of largest size. A coupling is the size of eQVzz/h, for the isotope's tabulated quadrupole moment Q (Stone, IAEA, INDC(NDS)-0833, 2021). A site's number counts its element's sites in the structure's order.", "Spin–orbit coupling is left out, which can move the gradients at and beside Ce and U. In our tests it moved some heavy elements' by next to nothing, and Bi's in Bi₂Se₃ by over half.", "The gradients are those of the magnetic state, whose order, uneven filling of the orbitals or slight distortion can give a site a gradient or an asymmetry that the structure's symmetry forbids. Where it makes a site's atoms differ, the largest is given. An NQR line leaves out the hyperfine field of that order, which would split it.", "The remaining notes are on the crystal's structure and ground state.", "r²SCAN leaves the 4f electron of trivalent Ce at the Fermi level, which can make an insulator a metal. A partly filled 4f shell has several states in r²SCAN, and a calculation can end in one that is up to 0.1 eV per atom above the lowest.", "A partly filled 5f shell has several states in r²SCAN, and a calculation can end in one that is up to 0.1 eV per atom above the lowest, with another gap and another ranking of the magnetic orders. In our tests, r²SCAN's volumes for metals with moments on uranium ran from 4% too small to 7% too large.", "r²SCAN+rVV10 can give a metal moments that are too large, or that the real one lacks, and can choose the wrong order."], "caution": "Some of these results are doubtful; see the notes after them.", "values": {"sites": {"Ba1": {"Vzz_1e21_V_per_m2": -9.53, "asymmetry": 0.22, "Vzz_axis": "at 41° to its shortest bond (to P)", "isotope": "137Ba", "quadrupole_coupling_size_MHz": 54.4, "highest_NQR_line_MHz": 27.4}, "Ba2": {"Vzz_1e21_V_per_m2": -8.62, "asymmetry": 0.02, "Vzz_axis": "at 39° to its shortest bond (to P)", "isotope": "137Ba", "quadrupole_coupling_size_MHz": 49.2, "highest_NQR_line_MHz": 24.6}, "Ce": {"Vzz_1e21_V_per_m2": null}, "U": {"Vzz_1e21_V_per_m2": null}, "P1": {"Vzz_1e21_V_per_m2": 0.48, "asymmetry": 0.69}, "P2": {"Vzz_1e21_V_per_m2": 0.53, "asymmetry": 0.69}}}, "structure": {"cell": {"a": 7.388, "b": 12.793, "c": 7.674, "beta": 108.71}, "sites": [["Ba", "2a", 0, 0, 0], ["Ba", "4g", 0, 0.3308, 0], ["Ce", "4h", 0, 0.1662, 0.5], ["U", "2d", 0, 0.5, 0.5], ["P", "4i", 0.2496, 0, 0.7049], ["P", "8j", 0.2273, 0.3404, 0.7034]], "relaxed_in": "r²SCAN+rVV10", "starting_structure": "a calculated one from the Alexandria database"}, "ground_state": {"method": "r²SCAN+rVV10", "program": "dft", "energy_above_hull_meV_per_atom": 10, "magnetic_order": "antiferromagnetic"}, "notes_on_the_results": {"notes": ["In 10²¹ V/m², Vzz comes out as +4.7 (asymmetry 0.02) at Ce and +9.18 (asymmetry 0.02) at U. That isn't given as a value, since the f shell may be partly filled, and this calculation can't be relied on for which of its orbitals are filled.", "At P1 and P2, a coarser mesh of k-points may change the gradient by up to a quarter, or by 0.04 × 10²¹ V/m² where it is small.", "The remaining notes are on the crystal's structure and ground state.", "The ground state's moments on uranium are the spins alone, without the orbital moments that spin–orbit coupling brings. The real moments on uranium, and their order, may be quite different, and in many such metals they vanish.", "The ground state's Fermi level lies less than 0.1 eV above a gap of about 0.6 eV, with 2 electrons between them for every 24 atoms. DFT can miss strong correlation in the 5f bands of uranium, so the real states at the Fermi level may be quite different."]}, "run_times": {"this_property": ["r²SCAN+rVV10 single point with electric field gradients, 2 runs (24 atoms, spin-polarised): 7.5 min (147 k-points) and 34 min (300 k-points) on 16 vCPUs (Intel Xeon)."]}}